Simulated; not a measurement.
{"formula": "BiSe2", "space_group": "C2/m", "property": "Seebeck coefficient against doping and temperature", "of": {"carriers": "electrons"}, "method": {"name": "Boltzmann equation at a constant relaxation time, on HSE06's bands with spin–orbit coupling, as our own script fitted them to its levels and r²SCAN's", "program": "The DFT code and BoltzTraP2 26.3.1", "known_error": "In our tests on 16 doped crystals with gaps under 1 eV in r²SCAN, it missed 66 measured coefficients by 20 μV/K in the median, and nine in ten by under 70."}, "notes": ["BoltzTraP2 interpolated the bands from 652 k-points that symmetry leaves distinct, and misses further points near the edges by about 1 meV.", "Each mass is that of one parabolic band with as many electrons and the same conductivity or Seebeck coefficient. Those are of the electrons alone, and count the undoped crystal's own among them.", "The values without an axis are for grains of all orientations side by side. In so low a symmetry the axes are the conductivity's principal ones, which are found anew at each doping and temperature.", "While one sign of carrier conducts, the coefficient depends on how the relaxation time changes with energy, and not on its length. The second set of values has scattering in proportion to the density of states, which in doped crystals missed measurements by more, nearly always falling short, and sometimes had the wrong sign.", "Doping only moves the Fermi level in the static crystal's bands, which is crude at 10²¹ per cm³. Phonon drag and polarons are left out, and whether the crystal can be so doped or so heated isn't calculated.", "The remaining notes are on the crystal's structure and ground state.", "Without spin–orbit coupling, the gap in r²SCAN+rVV10 of a compound of Pb, Bi or Po can be far wider than the real one, as it is in PbTe and Bi₂Te₃.", "With spin–orbit coupling a gap in r²SCAN+rVV10 is usually too narrow, so it needn't be nearer the real one than the gap without."], "caution": "Some of these results are doubtful; see the notes after them.", "values": {"net_doping_per_cm3": [1e+18, 1e+19, 1e+20, 1e+21], "seebeck_coefficient_microvolt_per_K": {"300 K": [-346, -183, -107, -32], "600 K": [-523, -334, -181, -60], "900 K": [-562, -416, -236, -84]}, "seebeck_coefficient_with_scattering_by_density_of_states_microvolt_per_K": {"300 K": [-261, -86, -1, -9], "600 K": [-380, -190, -43, -17], "900 K": [-457, -274, -101, -29]}, "seebeck_coefficient_by_axis_microvolt_per_K": {"best conducting": {"300 K": [-348, -186, -113, -45], "600 K": [-537, -348, -198, -75], "900 K": [-574, -435, -254, -96]}, "second": {"300 K": [-347, -188, -110, -19], "600 K": [-524, -334, -176, -48], "900 K": [-577, -410, -227, -77]}, "third": {"300 K": [-342, -172, -86, 24], "600 K": [-490, -300, -144, 8], "900 K": [-497, -370, -187, -20]}}, "conductivity_over_relaxation_time_1e18_per_ohm_m_s": {"300 K": [0.1, 0.93, 7.0, 33], "600 K": [0.071, 0.68, 5.7, 31], "900 K": [0.056, 0.5, 4.5, 29]}, "conductivity_over_relaxation_time_by_axis_1e18_per_ohm_m_s": {"best conducting": {"300 K": [0.14, 1.3, 10, 63], "600 K": [0.1, 1.0, 8.7, 59], "900 K": [0.088, 0.79, 7.4, 54]}, "second": {"300 K": [0.09, 0.84, 6.9, 29], "600 K": [0.065, 0.63, 5.4, 26], "900 K": [0.05, 0.46, 4.1, 24]}, "third": {"300 K": [0.073, 0.67, 4.1, 8.3], "600 K": [0.045, 0.42, 3.0, 8.0], "900 K": [0.03, 0.26, 2.1, 7.3]}}, "undoped_seebeck_coefficient_microvolt_per_K": {"600 K": -275, "900 K": -168}, "undoped_seebeck_coefficient_with_scattering_by_density_of_states_microvolt_per_K": {"600 K": -713, "900 K": -474}, "undoped_seebeck_coefficient_by_axis_microvolt_per_K": {"best conducting": {"600 K": -153, "900 K": -140}, "second": {"600 K": -476, "900 K": -355}, "third": {"600 K": -338, "900 K": -14}}, "undoped_conductivity_over_relaxation_time_1e18_per_ohm_m_s": {"600 K": 0.00036, "900 K": 0.02}, "undoped_conductivity_over_relaxation_time_by_axis_1e18_per_ohm_m_s": {"best conducting": {"600 K": 0.00057, "900 K": 0.032}, "second": {"600 K": 0.00028, "900 K": 0.015}, "third": {"600 K": 0.00022, "900 K": 0.012}}, "undoped_carriers_of_each_sign_per_cm3": {"600 K": 3300000000000000.0, "900 K": 2.5e+17}, "fermi_level_above_the_conduction_band_bottom_eV": {"300 K": [-0.03, 0.04, 0.16, 0.34], "600 K": [-0.15, -0.03, 0.11, 0.33], "900 K": [-0.32, -0.14, 0.05, 0.31]}, "conductivity_mass_in_electron_masses": {"300 K": [0.28, 0.3, 0.4, 0.85], "600 K": [0.4, 0.41, 0.5, 0.9], "900 K": [0.55, 0.56, 0.62, 0.99]}, "seebeck_mass_in_electron_masses": {"300 K": [0.32, 0.38, 0.84, 1.1], "600 K": [0.63, 0.67, 0.88, 1.0], "900 K": [0.84, 0.85, 0.93, 0.98]}, "highest_power_factor_over_relaxation_time_1e10_W_per_m_K2_s": {"300 K": 8.2, "600 K": 20, "900 K": 30}, "doping_at_that_power_factor_per_cm3": {"300 K": 1e+20, "600 K": 2e+20, "900 K": 3e+20}, "seebeck_coefficient_at_that_power_factor_microvolt_per_K": {"300 K": -95, "600 K": -140, "900 K": -161}, "with_a_coefficient_of_at_least_100_microvolt_per_K": {"highest_power_factor_over_relaxation_time_1e10_W_per_m_K2_s": {"300 K": 8.2}, "doping_at_that_power_factor_per_cm3": {"300 K": 1e+20}, "seebeck_coefficient_at_that_power_factor_microvolt_per_K": {"300 K": -101}}, "gap_of_these_bands_eV": 0.99}, "structure": {"cell": {"a": 15.472, "b": 4.196, "c": 5.863, "beta": 107.83}, "sites": [["Bi", "4i", 0.1324, 0, 0.4329], ["Se", "4i", 0.292, 0, 0.7922], ["Se", "4i", 0.4396, 0, 0.3109]], "relaxed_in": "r²SCAN+rVV10", "starting_structure": "a calculated one from the Alexandria database"}, "ground_state": {"method": "r²SCAN+rVV10", "program": "dft", "energy_above_hull_meV_per_atom": 62, "magnetic_order": "none"}, "notes_on_the_results": {"notes": ["The bands are r²SCAN's, corrected by a fit to HSE06's own levels at 50 k-points. Near the edges the fit misses a point that is left out of it by about 4 meV, on average.", "The bands have a gap of 0.99 eV, against a gap of 0.69 eV in r²SCAN with spin–orbit coupling. HSE06 was made self-consistent on a thin k-mesh, which can widen a narrow gap by about 0.05 eV.", "Within 0.3 eV of their bottom, the conduction bands have minima at the zone-boundary point k = (0, 0, 0.5) (one valley), at a point near k = (1.08, 0, −0.28) (2 valleys, 0.11 eV higher) and at Γ (one valley, 0.13 eV higher). Here k is in the reciprocal axes of the conventional cell. Valleys with a barrier of under 15 meV between them count as one.", "The undoped crystal's own electrons and holes change the coefficient by 10 μV/K or more up to 10¹⁸ per cm³ at 900 K, and the second set's often at heavier doping and lower temperature too. Those values hang on the gap, and on giving electrons and holes the same relaxation time.", "The undoped values hang on the gap, and the coefficient above all on the assumption that electrons and holes have the same relaxation time. At 600 K they hold only for a perfect crystal, since a real one's defects can outnumber so few carriers. At 300 K the gap is too wide for the sums to give them.", "The highest power factor is sought among the dopings of 10¹⁷ to 10²¹ per cm³ that give the coefficient the carriers' own sign, and leave the Fermi level within 0.5 eV of the gap. At 300 K its coefficient is under 100 μV/K in size, so the carriers' own conduction of heat would leave a poor thermoelectric.", "The remaining notes are on the crystal's structure and ground state.", "The crystal's relaxation began in space group P-1 with 6 atoms in the primitive cell, and ended within 0.03 Å of the higher symmetry of space group C2/m.", "Another structure of this formula, one from the Materials Project in space group C2/m too but with its atoms arranged differently, lies 47 meV per atom below the crystal."]}, "run_times": {"this_property": ["r²SCAN single point, 2 runs (6 atoms): 9 s (60 k-points) and 21 s (240 k-points) on 4 vCPUs (AMD EPYC).", "r²SCAN single point with band energies (6 atoms, 60 k-points, bands at 199 k-points): 7 s on 16 vCPUs (AMD EPYC).", "r²SCAN single point with band energies (6 atoms, 60 k-points, bands at 29 k-points): 12 s on 4 vCPUs (AMD EPYC).", "r²SCAN+SOC single point with band energies, 8 runs (6 atoms, 60 k-points): from 13 s (bands at 4 k-points) to 41 s (bands at 122 k-points) on 16 vCPUs (Intel Xeon), summing to 3.2 min.", "Gaussian-process model of a hybrid's correction to the bands, 3 runs: 2 s each on 4 vCPUs (Intel Xeon), summing to 6 s.", "HSE06+SOC single point with band energies, 2 runs (6 atoms, 24 k-points, light settings): 2.3 min (bands at 16 k-points) and 2.9 min (bands at 20 k-points) on 16 vCPUs (Intel Xeon).", "BoltzTraP2, band interpolation and Boltzmann transport (6 atoms, 6 bands, 652 irreducible k-points): 9 s on 4 vCPUs (Intel Xeon).", "BoltzTraP2, band interpolation and search for valleys (6 atoms, 6 bands, 652 irreducible k-points): 7 s on 4 vCPUs (Intel Xeon).", "Together these used 2.3 vCPU-hours."]}}